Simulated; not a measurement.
{"formula": "TmNi3Ga2", "space_group": "P6/mmm", "property": "Bader charges", "method": {"name": "r²SCAN, with Bader's analysis of the density", "program": "our DFT code", "known_error": "In our tests on ten compounds of lanthanides with 4f in the core, our DFT code's charge on the lanthanide was 0.03 to 0.08 e higher than VASP's, and no other element's differed by more."}, "notes": ["Sites are numbered by element in the order of the structure's list, and are given only where an element's atoms differ by 0.05 e or more.", "A Bader charge is not an oxidation state: in a salt it's usually smaller, and in an alloy it also counts how the atoms share the space.", "Our own script averages the atoms' charges, and gives any maximum of the density on a bond between two like atoms of a non-metal or metalloid to those atoms.", "Electrons between the atoms, as in an electride, count as an atom's unless the density has a maximum there.", "The remaining notes are on the crystal's structure and ground state.", "A real form can lie above another if it is made at high pressure or temperature. DFT can also misrank two forms, as r²SCAN puts rutile above anatase, and hcp Co above bcc.", "Tm is calculated as trivalent, with its 4f electrons held in the core, so their moment and levels are left out. Its PAW file is pslibrary's, regenerated with an added f projector that was set by agreement with VASP."], "structure": {"cell": {"a": 8.779, "c": 3.876}, "sites": [["Tm", "1a", 0, 0, 0], ["Tm", "2d", "1/3", "2/3", 0.5], ["Ni", "3f", 0.5, 0, 0], ["Ni", "6l", 0.1791, 0.3582, 0], ["Ga", "6k", 0.3167, 0, 0.5]], "relaxed_in": "r²SCAN", "starting_structure": "a calculated one from the Materials Project"}, "values": {"mean_charges_e": {"Tm": 1.63, "Ni": -0.55, "Ga": 0.01}, "charges_of_unlike_sites_e": {"Tm1": 1.54, "Tm2": 1.67, "Ni1": -0.43, "Ni2": -0.6}, "mean_basin_volumes_Å3": {"Tm": 15.3, "Ni": 14.0, "Ga": 14.5}}, "ground_state": {"method": "r²SCAN", "program": "our DFT code", "energy_above_hull_meV_per_atom": 10, "magnetic_order_without_4f_moments": "none"}, "notes_on_the_results": {"notes": ["The remaining notes are on the crystal's structure and ground state.", "The crystal lies 10 meV per atom above another structure of this formula, one built by analogy with a form of ErNi₃Ga₂, in space group P-62m."]}, "run_times": {"this_property": ["Our DFT code, r²SCAN single point with Bader charges (18 atoms, 468 k-points): 76 s on 4 vCPUs (AMD EPYC)."]}}